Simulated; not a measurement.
{"formula": "ScIrO4", "space_group": "P2_1/c", "property": "effective masses", "method": {"name": "HSE06 without spin–orbit coupling or phonons, as the bare bands' conductivity masses, averaged over each edge's carriers at 300 K", "program": "dft", "known_error": "We have no test on magnets or on bands so narrow, and in our tests on 15 crystals without moments and with gaps over 1 eV, HSE06's electron masses were typically 10% from the measured ones, while holes' are less sure."}, "notes": ["Coordinates of k are in the reciprocal axes of the conventional cell.", "The remaining notes are on the crystal's structure and ground state.", "The ground state's two gaps alone don't show whether spin–orbit coupling has inverted the bands.", "With spin–orbit coupling a gap in r²SCAN is usually too narrow, unless the bands are inverted, so it needn't be nearer the real one than the gap without.", "The magnetic orders were compared without spin–orbit coupling, which is strong on Ir, and can change which is lowest.", "r²SCAN can choose the wrong magnetic order, or give one to a crystal that really has none."], "caution": "Some of these results are doubtful; see the notes after them.", "values": {"electron_mass_mₑ": 3.3, "electron_mass_in_the_lightest_direction_mₑ": 1.9, "electron_mass_in_the_heaviest_direction_mₑ": 11, "electron_density_of_states_mass_mₑ": 3.9, "effective_density_of_conduction_states_at_300_K_per_cm3": 1.9e+20, "hole_mass_mₑ": 4.2, "hole_mass_in_the_lightest_direction_mₑ": 2.9, "hole_mass_in_the_heaviest_direction_mₑ": 19, "hole_density_of_states_mass_mₑ": 9.9, "effective_density_of_valence_states_at_300_K_per_cm3": 7.8e+20}, "structure": {"cell": {"a": 7.371, "b": 5.149, "c": 7.178, "beta": 100.23}, "sites": [["Sc", "4e", 0.1594, 0.241, 0.3578], ["Ir", "4e", 0.333, 0.7429, 0.1952], ["O", "4e", 0.0955, 0.5668, 0.1904], ["O", "4e", 0.2017, 0.0574, 0.1034], ["O", "4e", 0.3247, 0.5992, 0.9416], ["O", "4e", 0.4339, 0.0917, 0.8088]], "relaxed_in": "r²SCAN", "starting_structure": "a calculated one from the Alexandria database"}, "ground_state": {"method": "r²SCAN", "program": "dft", "energy_above_hull_meV_per_atom": 29, "magnetic_order": "antiferromagnetic"}, "notes_on_the_results": {"notes": ["Electrons at 300 K, from the DFT code's levels in HSE06, without spin–orbit coupling, which isn't set up here for magnets. The sums are on a k-mesh of 768 points, which is filled where there are carriers. HSE06's levels were found at 238 distinct points, and give a gap of 1.19 eV. The electrons lie in one valley at the zone-boundary point k = (0, 0, 0.5). The valley that holds the edge is spread out in k, with states within 26 meV of the edge up to 0.44 Å⁻¹ from it.", "Over all their valleys, the conductivity mass is 1.87 mₑ along b, 3.48 at 15° from a and 10.7 at 15° from the normal to the ab plane, with a harmonic mean of 3.28. The density-of-states mass is 3.87 mₑ, and so the complexity factor is 1.3, which is that mass over the conductivity mass's harmonic mean in all three directions, both unrounded, to the power 3/2. Among the calculated states within 0.1 eV of the edge, the next band of its spin lies at least 0.04 eV higher at the same wavevector.", "In these bands the largest site moment is 0.81 μB, against r²SCAN's 0.68 μB. The masses are averaged over any magnetic domains, with the moments held in their order, which a real crystal may have lost at 300 K.", "Holes at 300 K, from the DFT code's levels in HSE06, without spin–orbit coupling, which isn't set up here for magnets. The sums are on a k-mesh of 960 points, which is filled where there are carriers. HSE06's levels were found at 434 distinct points, and give a gap of 1.18 eV. The holes lie in two valleys that take in k = (0.44, 0.28, −0.36) and the points equivalent to it.", "Over all their valleys, the conductivity mass is 2.92 mₑ along b, 3.20 at 3° from c and 19.2 at 3° from the normal to the bc plane, with a harmonic mean of 4.25. The density-of-states mass is 9.89 mₑ, and so the complexity factor is 3.6, which is that mass over the conductivity mass's harmonic mean in all three directions, both unrounded, to the power 3/2. Somewhere among the calculated states within 0.1 eV of the edge, the band meets the next of its spin.", "Spin–orbit coupling, which is left out, takes much of r²SCAN's gap, so the real masses may be far from these, and even several times lighter.", "HSE06 can hold up moments and open a false gap in a compound of a 4d or 5d metal that is really a metal, as many ruthenates and molybdates are.", "Real carriers in bands so narrow often hop as small polarons, which are left out.", "The remaining notes are on the crystal's structure and ground state.", "Without a U, the gap in r²SCAN of a compound with moments on an open d shell can be several times too narrow.", "By the formula's charges, its Ir has four 5d electrons, and in an octahedron spin–orbit coupling usually leaves such an ion with no moment (J = 0). So the real crystal may well have no moments on Ir, and no order of them. In our tests K₂OsBr₆ and Ba₂YIrO₆ kept their moments even with the coupling, though both are really non-magnetic (Warzanowski et al., doi:10.1103/PhysRevB.108.125120, 2023; and Hammerath et al., arXiv:1707.06027, 2017)."]}, "run_times": {"this_property": ["HSE06 single point with band energies, 84 runs (24 atoms, 24 k-points, spin-polarised): from 76 s (bands at 1 k-point) to 2.5 min (bands at 9 k-points) on 16 vCPUs, summing to 2.5 h."]}}